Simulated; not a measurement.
{"formula": "YPdAs", "space_group": "P-62m", "property": "Bader charges", "method": {"name": "r²SCAN, with Bader's analysis of the density", "program": "our DFT code", "known_error": "In our tests on over 100 crystals, our DFT code's and VASP's mean charges of an element differed by 0.01 e in the median, and by about 0.3 e at most, in perchlorates, where our DFT code's match a calculation with all the electrons."}, "notes": ["Sites are numbered by element in the order of the structure's list, and are given only where an element's atoms differ by 0.05 e or more.", "A Bader charge is not an oxidation state: in a salt it's usually smaller, and in an alloy it also counts how the atoms share the space.", "Our own script averages the atoms' charges, and gives any maximum of the density on a bond between two like atoms of a non-metal or metalloid to those atoms.", "Electrons between the atoms, as in an electride, count as an atom's unless the density has a maximum there."], "caution": "The crystal's structure or ground state is in some doubt; see the notes after the results.", "structure": {"cell": {"a": 7.081, "c": 4.008}, "sites": [["Y", "3f", 0.4018, 0, 0], ["Pd", "3g", 0.7345, 0, 0.5], ["As", "1a", 0, 0, 0], ["As", "2d", "1/3", "2/3", 0.5]], "relaxed_in": "r²SCAN", "starting_structure": "a calculated one from the Alexandria database"}, "values": {"mean_charges_e": {"Y": 1.74, "Pd": -0.6, "As": -1.14}, "charges_of_unlike_sites_e": {"As1": -0.86, "As2": -1.28}, "mean_basin_volumes_Å3": {"Y": 14.8, "Pd": 20.6, "As": 22.6}}, "ground_state": {"method": "r²SCAN", "program": "our DFT code", "energy_above_hull_meV_per_atom": 13, "magnetic_order": "none"}, "notes_on_the_results": {"notes": ["The remaining notes are on the crystal's structure and ground state.", "Another structure of this formula, one built by analogy with a form of TbPdAs, in space group Pnma, lies 13 meV per atom below the crystal."]}, "run_times": {"this_property": ["Our DFT code, r²SCAN single point with Bader charges (9 atoms, 588 k-points): 25 s on 4 vCPUs (AMD EPYC)."]}}